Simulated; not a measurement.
{"formula": "AgAsS2", "space_group": "P2_1/c", "property": "refractive index and optical absorption", "method": {"name": "r²SCAN+rVV10 by independent particles, moved to HSE06's gap, without excitons, local fields, phonons or spin–orbit coupling", "program": "dft", "known_error": "In our tests on 54 crystals with direct gaps over 1.2 eV, it missed the refractive index measured below the gap by 3% on average, while Abbe numbers were about a quarter too high, and absorption near the edge was often only half the measured."}, "notes": ["Local fields would lower the index and the absorption most for light polarised perpendicular to its layers. In our tests on four layered semiconductors, that index less the one within the layers was 0.2 to 0.6 too high, so a large birefringence may be half the real one, and a small one many times too small or of the wrong sign.", "The onsets share the error of HSE06's gap. In our tests on 80 compounds of Cu or Ag, HSE06 missed the measured gap by 0.35 eV on average, and was usually too narrow.", "Coordinates of k are in the reciprocal axes of the conventional cell.", "The remaining notes are on the crystal's structure and ground state.", "r²SCAN+rVV10 puts Cu's and Ag's filled d levels too high, so such a compound's gap is typically 0.6 to 1.1 eV too narrow, and can close."], "caution": "Some of these results are doubtful; see the notes after them.", "structure": {"cell": {"a": 5.824, "b": 5.658, "c": 11.373, "beta": 84.67}, "sites": [["Ag", "2a", 0, 0, 0], ["Ag", "2c", 0, 0, 0.5], ["As", "4e", 0.4372, 0.2297, 0.154], ["S", "4e", 0.0521, 0.2438, 0.1647], ["S", "4e", 0.4785, 0.134, 0.3453]], "relaxed_in": "r²SCAN+rVV10", "starting_structure": "a calculated one from the Alexandria database"}, "values": {"refractive_index_at_long_wavelengths": 2.67, "electronic_permittivity": 7.13, "refractive_index_at_589_nm": 2.91, "refractive_index_at_589_nm_by_polarisation": {"at 44° from c": 2.66, "at 38° from a": 3.0, "along b": 3.05}, "birefringence_at_long_wavelengths": 0.322, "birefringence_at_589_nm": 0.385, "abbe_number": null, "onset_of_direct_absorption_at_1_per_μm_eV": 1.6, "onset_above_band_gap_eV": 0.36, "onset_of_direct_absorption_at_10_per_μm_eV": 2.91, "direct_absorption_at_589_nm_per_μm": 1.6, "efficiency_of_an_ideal_solar_cell_0.5_μm_thick_by_direct_absorption_percent": 20.2}, "measured": ["Measured on AgAsS2 (smithite, C2/c): refractive index 3.27 (at 589 nm, uncertainty 0.09, strongly birefringent).", "Measured on AgAsS2 (trechmannite, R-3): refractive index 2.6 (single crystal, at 589 nm, in the basal plane).", "Measured on AgAsS2 (smithite, C2/c): refractive index 3.27 (at 589 nm, single value for biaxial crystal).", "Measured on AgAsS2 (trechmannite, R-3): size of the birefringence 0.05 (at 589 nm)."], "ground_state": {"method": "r²SCAN+rVV10", "program": "dft", "energy_above_hull_meV_per_atom": 82, "magnetic_order": "none"}, "notes_on_the_results": {"notes": ["Every transition is moved up by 0.66 eV, which makes the least direct gap 1.46 eV, as in HSE06. The band gap in HSE06 is 1.23 eV, and without phonons nothing is absorbed between the two.", "The transition across r²SCAN+rVV10's least direct gap, at the zone-boundary point k = (0.5, 0, 0), is weak: its Kane energy 2|p|²/m is 0.23 eV, as a mean over polarisations. The first transition at that point whose mean Kane energy is 1 eV or more lies 2.02 eV higher.", "Some polarisation reaches 1 per μm at 1.50 eV, and at 2.37 eV all of them do, a spread of 0.87 eV. The first polarisation lies along b and the last nearly perpendicular to the ab plane, 90° apart.", "Up to 8 eV, the mean ε₂, smoothed by 0.1 eV, has a peak of 9.5 at 6.1 eV.", "Light of 589 nm lies above the direct gap, so the index there is the real part of a complex one, which we haven't tested and which can change fast with the wavelength. The mean index rises by 0.2750 from 656 to 486 nm, for an Abbe number of 6.9, which doesn't count, since the crystal absorbs at or near those wavelengths.", "Sunlight (AM1.5G) offers 38.4 mA/cm² above the band gap of 1.23 eV, of which a film 500 nm thick on a mirror, with no reflection at its front, absorbs 23.7 by direct transitions. With only the radiative loss of a perfect absorber with that gap, a film's efficiency would be 20.2%.", "The remaining notes are on the crystal's structure and ground state.", "The crystal lies 82 meV per atom above another structure of this formula, a measured one (COD 9008166) in space group R-3."]}, "run_times": {"this_property": ["HSE06 single point with band energies (16 atoms, 50 k-points, bands at 3 k-points): 25 s on 32 vCPUs (Intel Xeon).", "r²SCAN+rVV10 single point with independent-particle optics (16 atoms, 100 k-points, 50-point k-mesh for the optics, 162 bands, k·p interpolation between the k-points): 39 s on 16 vCPUs (Intel Xeon).", "r²SCAN+rVV10 single point with independent-particle optics (16 atoms, 100 k-points, 1 k-point for the optics, 24 empty bands): 29 s on 16 vCPUs (Intel Xeon).", "Together these used 31 vCPU-minutes."]}}